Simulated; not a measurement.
{"formula": "Na3CrNp2S6", "space_group": "C2/m", "property": "effective masses", "method": {"name": "r²SCAN without spin–orbit coupling or phonons, as the bare bands' conductivity masses, averaged over each edge's carriers at 300 K", "program": "The DFT code and BoltzTraP2 26.3.1", "known_error": "We have no test on magnets or on f bands, whose masses depend strongly on the functional."}, "notes": ["A carrier's mass is the harmonic mean over directions.", "The distance to the next band is the least at one k-point, among the states within 0.1 eV of the edge.", "A density-of-states mass is that of one band with both spins which would hold as many carriers.", "The moments are held in their order, which a real crystal may have lost at 300 K. Another order, even of nearly the same energy, can halve or double a heavy mass.", "In reality an actinide's 5f bands are much changed by spin–orbit coupling and by correlation, which are left out, so the figures for any edge that is made of them are only a rough guide.", "Coordinates of k are in the reciprocal axes of the conventional cell.", "The remaining notes are on the crystal's structure and ground state.", "A partly filled 5f shell has several states in r²SCAN, and a calculation can end in one that is up to 0.1 eV per atom above the lowest, with another gap and another ranking of the magnetic orders.", "The ground state's moments on neptunium are the spins alone, without the orbital moments that spin–orbit coupling brings. The real moments on neptunium, and their order, may be quite different, or they may vanish.", "r²SCAN puts the filled 5f levels of neptunium too high and the empty ones too low, so the real gap may be much wider than r²SCAN's.", "The ground state's two gaps alone don't show whether spin–orbit coupling has inverted the bands.", "With spin–orbit coupling a gap in r²SCAN is usually too narrow, unless the bands are inverted, so it needn't be nearer the real one than the gap without.", "r²SCAN can choose the wrong magnetic order, or give one to a crystal that really has none."], "caution": "Some of these results are doubtful; see the notes after them.", "values": {"electron_mass_mₑ": 2.0, "electron_masses_by_direction_mₑ": {"at 13° from [101]": 1.1, "along b": 3.1, "at 12° from [10−1]": 3.5}, "electron_density_of_states_mass_mₑ": 2.0, "effective_density_of_conduction_states_at_300_K_per_cm3": 7e+19, "conduction_bottom_at": "near k = (0.71, 0.03, −0.26)", "distance_to_the_next_conduction_band_of_its_spin_eV": 0.04, "distance_to_the_conduction_bottom_of_the_other_spin_eV": 0.85, "hole_mass_mₑ": 2.4, "hole_masses_by_direction_mₑ": {"along b": 1.6, "at 4° from the normal to the bc plane": 1.9, "at 4° from c": 9.5}, "hole_density_of_states_mass_mₑ": 1.7, "effective_density_of_valence_states_at_300_K_per_cm3": 5.7e+19, "valence_top_at": "Γ", "distance_to_the_next_valence_band_of_its_spin_eV": 0.1, "distance_to_the_valence_top_of_the_other_spin_eV": 2.0}, "structure": {"cell": {"a": 6.865, "b": 11.73, "c": 6.982, "beta": 108.8}, "sites": [["Na", "2a", 0, 0, 0], ["Na", "4g", 0, 0.3368, 0], ["Cr", "2d", 0, 0.5, 0.5], ["Np", "4h", 0, 0.1701, 0.5], ["S", "4i", 0.2704, 0, 0.716], ["S", "8j", 0.2297, 0.3472, 0.7249]], "relaxed_in": "r²SCAN", "starting_structure": "a calculated one from the Alexandria database"}, "ground_state": {"method": "r²SCAN", "program": "dft", "energy_above_hull_meV_per_atom": 55, "magnetic_order": "ferromagnetic", "kind_of_order_is_decided_in_this_method": false}, "notes_on_the_results": {"notes": ["Spin–orbit coupling, which is left out, takes much of r²SCAN's gap, so the real masses may be far from these, and even several times lighter.", "The gap of these bands, 0.21 eV, is well under HSE06's, 0.93, so their edges may be other states than the real ones, or have other shapes.", "The real crystal may be a metal, without these band edges.", "A check of the slopes at some points suggests that the interpolation makes the electrons about 8% too heavy.", "The remaining notes are on the crystal's structure and ground state.", "The magnetic order is undecided, since an order that lay near or below parallel spins in rougher runs has no final run on this structure."]}, "run_times": {"this_property": ["r²SCAN single point with band energies, 6 runs (12 atoms, 180 k-points, spin-polarised): from 1.7 min (bands at 307 k-points) to 3.0 min (bands at 320 k-points) on 16 vCPUs, summing to 14 min.", "BoltzTraP2, band interpolation and Boltzmann transport (12 atoms, 6 bands, 642 irreducible k-points): 11 s on 4 vCPUs (AMD EPYC).", "Together these used 3.8 vCPU-hours."]}}